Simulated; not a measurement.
{"formula": "SrZn2Sn2", "space_group": "P2_1/m", "property": "relaxed structure and formation energy", "method": {"name": "r²SCAN", "program": "dft", "known_error": "On alloys and other crystals with few anions or none in our tests, it missed measured formation enthalpies by 0.05 eV per atom and volumes by 1.5% on average."}, "notes": ["A learned potential took the relaxation's first steps, and DFT finished it. No distortion of lower symmetry was looked for, except any that an order of spins or orbitals brings, so the crystal may be unstable against one.", "The values with spin–orbit coupling rest on a further run, with no atom moved. All the others leave it out.", "The hull is built from a list of measured and predicted phases of these elements, in the same method. Most of those were relaxed by a learned potential and then loosely by DFT, which in a few left the potential's cell as it was.", "The states at the Fermi level are averaged over about 0.1 eV.", "A label such as Zn1 counts that element's sites, in the structure's order.", "r²SCAN puts grey tin, the reference for Sn, about 0.1 eV per atom too far below white tin, the metal (against the real difference in Mehl et al., arXiv:2010.07168). So a metal's formation energy can be about 0.1 eV too high for each Sn atom, as our fit to measured intermetallics also finds, with a wide scatter. That changes its energy above the hull only where elemental Sn is a competing phase."], "caution": "Some of these results are doubtful; see the notes after them.", "structure": {"cell": {"a": 4.684, "b": 4.595, "c": 11.296, "beta": 90.91}, "sites": [["Sr", "2e", 0.2346, 0.25, 0.2456], ["Zn", "2e", 0.2487, 0.25, 0.6377], ["Zn", "2e", 0.7874, 0.25, 0.9987], ["Sn", "2e", 0.2872, 0.25, 0.8698], ["Sn", "2e", 0.7458, 0.25, 0.5016]], "relaxed_in": "r²SCAN", "before_relaxation": {"source": "a calculated one from the Materials Project", "space_group": "P2_1/m", "cell": {"a": 4.643, "b": 4.618, "c": 11.331, "beta": 90.76}, "sites": [["Sr", "2e", 0.2384, 0.25, 0.2426], ["Zn", "2e", 0.246, 0.25, 0.6389], ["Zn", "2e", 0.7811, 0.25, 0.9997], ["Sn", "2e", 0.2818, 0.25, 0.8703], ["Sn", "2e", 0.7452, 0.25, 0.5003]]}}, "values": {"formation_energy_eV_per_atom": -0.401, "energy_above_hull_meV_per_atom": 0, "cohesive_energy_eV_per_atom": 2.65, "band_gap_eV": 0.0, "states_at_fermi_level_per_eV_per_atom": 0.18, "unenhanced_sommerfeld_coefficient_mJ_per_K2_per_mol_of_atoms": 0.42, "density_g_per_cm3": 6.23, "volume_Å3_per_atom": 24.3, "magnetic_order": "none", "formation_energy_with_spin_orbit_eV_per_atom": -0.401, "band_gap_with_spin_orbit_eV": 0.0, "states_at_fermi_level_with_spin_orbit_per_eV_per_atom": 0.18, "dimensions_of_bonding": 3, "is_polar": false, "nearest_neighbours_Å": {"Zn–Sn": 2.62, "Sr–Zn": 3.46}, "neighbours": {"Sr": "8 Zn at 3.46 to 3.84 Å and 8 Sn at 3.48 to 3.73 Å [1 more Sn at 4.26 Å]", "Zn1": "5 Sn at 2.62 to 2.81 Å and 4 Sr (2 at 3.50 and 2 at 3.57 Å)", "Zn2": "4 Sn (1 at 2.74, 2 at 2.76 and 1 at 2.78 Å), 2 Zn at 3.04 Å and 4 Sr (1 at 3.46, 2 at 3.59 and 1 at 3.84 Å) [2 more Zn at 3.54 Å]", "Sn1": "5 Zn at 2.62 to 2.78 Å and 4 Sr (2 at 3.48 and 2 at 3.58 Å) [1 more Sr at 4.26 Å]", "Sn2": "4 Zn (2 at 2.78, 1 at 2.79 and 1 at 2.81 Å), 4 Sn (2 at 3.25 and 2 at 3.31 Å) and 4 Sr (2 at 3.66, 1 at 3.72 and 1 at 3.73 Å) [distorted cuboctahedron]"}, "lowest_mixture_of_other_formulas": [{"formula": "SrSn2", "space_group": "P6_3mc", "share_of_atoms": 0.506, "formation_energy_eV_per_atom": -0.604, "structure_is_by_analogy": true}, {"formula": "Sr4Zn51", "space_group": "R-3", "share_of_atoms": 0.431, "formation_energy_eV_per_atom": -0.219, "structure_is_from": "the Materials Project"}, {"formula": "Sn", "share_of_atoms": 0.063}], "energy_above_that_mixture_meV_per_atom": -1}, "notes_on_the_results": {"notes": ["The formation energy is relative to fcc Sr (ferromagnetic in r²SCAN, unlike the real metal; the moments lower it by about 8 meV per atom), hcp Zn and grey Sn.", "Another structure of this formula, one built by analogy with a form of BaZn₂Sn₂, in space group P4/nmm, lies 2 meV per atom above the crystal, which counts as a tie, and has nearly the same volume.", "No lower state came from starting with parallel spins.", "Its electrons could fill whole bands, but these overlap the next by at least 0.97 eV."]}, "run_times": {"relaxation_and_ground_state": ["r²SCAN single point, 2 runs (10 atoms): 12 s (128 k-points, light settings) and 14 s (40 k-points, spin-polarised) on 4 vCPUs (AMD EPYC).", "r²SCAN single point, 3 runs (10 atoms): from 10 s (384 k-points) to 20 s (128 k-points, spin-polarised, light settings) on 16 vCPUs, summing to 46 s.", "r²SCAN relaxation, 2 runs (10 atoms): 23 s (168 k-points, 6 steps) and 79 s (384 k-points, 8 steps) on 16 vCPUs (AMD EPYC).", "r²SCAN single point with band energies (10 atoms, 196 k-points, bands at 254 k-points): 24 s on 16 vCPUs (AMD EPYC).", "r²SCAN single point with density of states (10 atoms, 96 k-points, 768-point k-mesh for the density of states): 18 s on 16 vCPUs (AMD EPYC).", "r²SCAN+SOC single point with density of states (10 atoms, 96 k-points, 768-point k-mesh for the density of states): 2.4 min on 16 vCPUs (AMD EPYC).", "Together these used 91 vCPU-minutes."]}}